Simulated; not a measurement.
{"formula": "Zn2GeTe4", "space_group": "I-42m", "property": "large polarons", "method": {"name": "r²SCAN+rVV10, by Fröhlich's model and Feynman's solution of it, from the band masses, the Born charges and the vibrations at Γ, with the response to a field in r²SCAN", "program": "dft", "known_error": "In our tests on six simple semiconductors and halides, the electrons' coupling lay within 20% of the value that follows from measurements in five (listed by Devreese, arXiv:cond-mat/0004497) and was half of it in CuCl (whose measured phonon we took from memory), and holes, edges of d or f bands and compounds of Pb, Bi or Po weren't tested."}, "notes": ["Spin–orbit coupling is left out. Where an edge is made of the levels of Te, other than s levels, it can change that carrier's mass severalfold, and the other values change with the mass.", "Masses are in electron masses, at the polar phonons' energy from each band edge, and α is the Fröhlich coupling. The model leaves out short-range forces, which can trap a carrier whatever its α.", "Here k is in the reciprocal vectors of the cell that is given.", "The remaining notes are on the crystal's structure and ground state.", "Without spin–orbit coupling, a narrow gap in r²SCAN+rVV10 of a compound of Sb, Te, Hg or Tl can be too wide as well as too narrow.", "With spin–orbit coupling a gap in r²SCAN+rVV10 is usually too narrow, so it needn't be nearer the real one than the gap without."], "caution": "Some of these results are doubtful; see the notes after them.", "values": {"electron_frohlich_coupling": 0.326, "electron_polaron_binding_meV": 7.2, "electron_polaron_mass_m_e": 0.47, "hole_frohlich_coupling": 0.45, "hole_polaron_binding_meV": 9.9, "hole_polaron_mass_m_e": null, "mean_longitudinal_polar_phonon_meV": 22}, "structure": {"cell": {"a": 6.056, "c": 11.534}, "sites": [["Zn", "4d", 0, 0.5, 0.25], ["Ge", "2a", 0, 0, 0], ["Te", "8i", 0.2398, 0.2398, 0.3828]], "relaxed_in": "r²SCAN+rVV10", "starting_structure": "a calculated one, made by putting other elements into a structure from the Materials Project or the Crystallography Open Database and relaxing it with the learned potential PET-OMat"}, "ground_state": {"method": "r²SCAN+rVV10", "program": "dft", "energy_above_hull_meV_per_atom": 17, "magnetic_order": "none"}, "notes_on_the_results": {"notes": ["ε∞ is 9.55 and ε₀ is 11.7, and 1/ε∞ − 1/ε₀, as a mean over directions, is 0.0194. The longitudinal polar modes that screen most lie between 13 and 29 meV.", "Electrons, at the zone-boundary point k = (0, 0, 1): the conductivity mass is 0.45, and α uses ⟨√m⟩² = 0.44. Summed over the polar modes, α is 0.33, and with a mean phonon of 22 meV the length √(ħ/2mω) is 19.8 Å. The polaron is bound by 7.2 meV, and its mass is 0.47.", "Holes, at Γ: the conductivity mass is 0.58, and α uses ⟨√m⟩² = 0.83. Summed over the polar modes, α is 0.45, and with a mean phonon of 22 meV the length √(ħ/2mω) is 14.5 Å. The polaron is bound by 9.9 meV, and its mass is 0.65. With the band's anisotropy, the coupling adds to the polaron's mass, to first order, as α = 0.64 would in a round band. By direction and band, the masses run from about 0.16 to 4.8 or more, so one mass stands for them only roughly. The conductivity mass and the polaron's mass are unsure, since they depend on how the band is interpolated and averaged between the calculated directions. So the polaron's mass counts as no value.", "Each band within 0.12 eV of an edge is calculated out to 0.4 Å⁻¹ from it, and interpolated smoothly between the calculated directions. The conductivity mass is from the carriers' mean squared speed in those bands, by Boltzmann's weights. Their kT is set to two fifths of the phonons' energy, so that a parabolic band's current would be carried at that energy.", "For the coupling and the range of masses, a band is taken as a parabola in each direction, which understates α and the polaron's mass where it flattens further out. Where it doesn't reach the phonons' energy, the parabola is fitted where it comes nearest to that, and is rough. In the coupling, a split-off band counts by its Boltzmann factor at 300 K, or is left out if it's over 0.04 eV away and flat in some direction. A polaron's mass is the conductivity mass times the factor that Feynman's whole solution gives for the ellipsoid that best fits its band.", "With so narrow a calculated gap, ε∞ and a light band's mass can be far off, and the polarons' values with them."]}, "run_times": {"this_property": ["r²SCAN+rVV10 finite-difference Γ-point phonons with their ground state (7 atoms, 5×5×5 k-mesh): 71 s on 4 vCPUs (AMD EPYC 9R45).", "r²SCAN DFPT permittivity and Born charges with their ground state (7 atoms, 5×5×5 k-mesh, 7×7×7 k-mesh for the density and further k-points of its own for the field's response): 37 s on 16 vCPUs (AMD EPYC).", "r²SCAN+rVV10 single point with band energies, 2 runs (7 atoms, 5×5×5 k-mesh, bands at 49 k-points): 16 s each on 4 vCPUs (AMD EPYC).", "r²SCAN+rVV10 single point with band energies (7 atoms, 5×5×5 k-mesh, bands at 169 k-points): 22 s on 4 vCPUs (Intel Xeon).", "Together these used 18 vCPU-minutes."]}}